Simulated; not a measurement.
{"material": "amorphous Zr₈₁Y₁₉ oxynitride with 36% N", "family": "amorphous high-κ oxides", "design": {"base": "Zr", "second": "Y", "second_percent": 19, "third": null, "third_percent": 0, "fourth": null, "fourth_percent": 0, "nitrogen": 36}, "nominal_atomic_percent": {"N": 22.23, "O": 39.52, "Y": 7.27, "Zr": 30.98}, "method": "One cell of this glass, which learned potentials quenched from the melt and DFT then relaxed. One cell's values scatter about the glass's. Springs kept the hot anions from pairing. So fast a quench leaves more disorder than a real glass has, and the composition may really crystallise or unmix. VASP then calculated the cells in r²SCAN+rVV10 at one k-point, without spin. A cell counts as relaxed if no force is over 0.15 eV/Å. A learned potential proposes how the ions follow a strain or a field, and directions in which it slides are pinned. That can leave one cell's modulus a fifth too high. The moduli are Voigt's averages, an upper bound. Neighbours are counted within 1.32 times the cation's usual distance to its three nearest anions, and their means are over the cations. The mean bond length averages each kind of bond's median. The formation energy is from the elements' crystals and molecules, whose runs had their own cutoff and k-meshes, with no correction. The electrons' responses are plain r²SCAN's. The spectrum is of independent electrons on a finer mesh, with the empty bands raised by HSE06's shift. Tauc's line is fitted where α is 30,000 to 200,000 per cm, and no gap is given where it ends well below the cells' lowest transitions. The index is at 633 nm, from ε∞ in a finite field, with that spectrum's dispersion.", "check_against_measurements": {"summary": "Against measurements on dense films and bulk glasses of oxides and oxynitrides, this method's mean error, and its root-mean-square error in a change, were: density 1% low and 5% (45 cases); Young's modulus 18% low and 21% (29 cases); index 1% high and 3% (34 cases); dielectric constant κ 3% low and 37% (76 cases); Tauc gap 13% low and 23% (31 cases, and 1 with no value). Over amorphous materials of all sorts, they were 1% high and 2% for 50 bond lengths, and 1% high and 13% for 53 coordination numbers. No formation energy or thermal conductivity was compared.", "properties": {"density": {"bar": "met", "least_change_taken_as_resolved": "12%"}, "Young's modulus": {"bar": "missed, with an error in a change of 21% (23% among films), against a bar of 11% and 64% for predicting no change", "least_change_taken_as_resolved": "26%"}, "refractive index": {"bar": "missed, with an error in a change of 4.1% among films, against a bar of 3.5% and 19% for predicting no change", "least_change_taken_as_resolved": "7%"}, "dielectric constant κ": {"bar": "missed, with an error in a change of 37% (45% among films), against a bar of 15% and 90% for predicting no change", "least_change_taken_as_resolved": "57%"}, "Tauc gap": {"bar": "missed, with an error in a change of 23%, against a bar of 9% and 39% for predicting no change", "least_change_taken_as_resolved": "26%"}, "mean bond length": {"bar": "missed, with an error in a change of 2.7% among films, against a bar of 2% and 22% for predicting no change", "least_change_taken_as_resolved": "4%"}, "mean coordination number": {"bar": "missed, with an error in a change of 13% (15% among films), against a bar of 10% and 69% for predicting no change", "least_change_taken_as_resolved": "17%"}}}, "known_limit": "In the comparison with measurements, five of nine films with much La or Zr had a calculated κ of 1.6 to 1.8 times the measured one, though two of LaLuO₃ had a third too little. So a rise in κ that comes from adding either may not be real.", "atoms_in_the_cell": {"N": 22, "O": 41, "Y": 8, "Zr": 31}, "density_g_per_cm3": 5.216, "youngs_modulus_gpa": 111.16, "mean_coordination": 5.769, "mean_bond_length_angstrom": 2.188, "formation_energy_ev_per_atom": -2.924, "bulk_modulus_gpa": 83.031, "shear_modulus_gpa": 43.528, "failures": [], "structure_from_the_learned_potential": {"cubic_cell_side_angstrom": 11.299, "positions_angstrom": {"N": [[2.398, 11.229, 9.254], [3.152, 1.127, 0.48], [4.753, 6.049, 5.242], [10.828, 8.249, 8.367], [2.884, 10.921, 2.959], [4.806, 0.158, 5.895], [4.049, 6.135, 8.434], [1.756, 6.805, 6.241], [7.136, 5.136, 0.008], [10.511, 0.16, 4.248], [5.982, 3.877, 7.807], [3.904, 1.935, 8.055], [8.214, 10.569, 10.264], [2.441, 5.055, 2.484], [4.705, 9.413, 0.348], [11.024, 3.299, 6.844], [11.256, 5.826, 0.545], [8.579, 6.098, 2.791], [10.764, 0.572, 7.247], [5.154, 3.051, 5.158], [8.796, 6.454, 8.874], [9.33, 7.859, 0.114]], "O": [[4.744, 3.117, 10.514], [0.281, 10.364, 1.274], [10.189, 8.935, 5.666], [0.391, 2.031, 9.566], [1.898, 4.268, 5.132], [10.601, 8.525, 3.035], [4.012, 6.522, 0.305], [7.456, 9.45, 4.81], [5.022, 9.034, 3.365], [7.574, 6.562, 5.636], [10.014, 1.044, 0.228], [2.042, 0.745, 6.006], [7.614, 2.858, 1.717], [8.03, 1.345, 4.052], [8.77, 2.838, 9.578], [7.452, 0.854, 6.883], [5.336, 10.926, 8.575], [2.18, 4.339, 10.997], [6.098, 8.008, 9.847], [11.192, 5.12, 8.981], [2.19, 3.868, 7.98], [8.761, 10.628, 2.058], [10.129, 3.357, 3.924], [2.713, 2.598, 3.403], [0.402, 2.773, 1.632], [1.682, 9.685, 7.067], [3.539, 8.817, 8.332], [5.208, 8.629, 6.171], [1.345, 9.127, 4.617], [5.133, 1.077, 2.966], [10.243, 6.147, 6.179], [5.112, 3.956, 2.472], [1.724, 7.671, 10.229], [5.804, 0.636, 11.144], [5.827, 6.756, 2.597], [2.312, 7.948, 1.94], [7.744, 9.2, 7.686], [11.162, 5.869, 3.685], [7.238, 4.332, 4.034], [11.095, 10.398, 10.038], [8.349, 3.888, 6.167]], "Y": [[9.217, 4.351, 8.103], [9.456, 1.863, 5.736], [9.623, 1.576, 2.324], [1.025, 0.598, 11.199], [7.017, 2.904, 10.882], [9.618, 0.773, 9.242], [3.419, 3.251, 1.185], [0.06, 3.742, 10.909]], "Zr": [[3.752, 4.467, 4.172], [3.395, 10.837, 7.407], [9.621, 10.031, 0.293], [9.255, 9.934, 3.858], [4.389, 11.196, 1.5], [9.156, 7.838, 7.279], [6.51, 2.436, 3.495], [1.099, 1.968, 7.657], [1.406, 9.604, 2.69], [0.919, 4.983, 6.989], [3.675, 7.243, 6.752], [6.59, 10.284, 6.471], [1.238, 9.33, 9.006], [0.885, 3.923, 3.328], [0.293, 7.448, 5.029], [10.736, 6.907, 9.888], [6.356, 4.797, 5.996], [6.908, 5.144, 2.037], [5.614, 1.921, 6.89], [10.108, 6.905, 1.87], [4.05, 7.568, 9.844], [6.318, 10.107, 10.164], [1.994, 6.113, 0.766], [4.132, 4.017, 8.763], [7.658, 6.878, 10.46], [6.07, 7.729, 4.536], [0.307, 10.679, 5.874], [4.104, 1.037, 9.921], [9.183, 5.118, 4.549], [4.397, 8.022, 1.79], [3.49, 0.938, 4.371]]}}, "structure_relaxed_by_dft": {"cubic_cell_side_angstrom": 11.275, "positions_angstrom": {"N": [[2.369, 11.242, 9.159], [3.151, 1.111, 0.456], [4.744, 6.077, 5.247], [10.819, 8.245, 8.327], [2.9, 10.882, 2.918], [4.834, 0.191, 5.844], [4.023, 6.145, 8.416], [1.771, 6.726, 6.183], [7.138, 5.114, 0.002], [10.522, 0.155, 4.231], [5.985, 3.863, 7.816], [3.841, 1.958, 8.003], [8.204, 10.548, 10.225], [2.412, 5.05, 2.502], [4.704, 9.362, 0.324], [11.011, 3.264, 6.847], [11.208, 5.81, 0.522], [8.531, 6.084, 2.801], [10.798, 0.545, 7.24], [5.144, 3.078, 5.173], [8.784, 6.458, 8.852], [9.297, 7.848, 0.122]], "O": [[4.732, 3.102, 10.493], [0.228, 10.39, 1.307], [10.18, 8.927, 5.663], [0.403, 2.021, 9.558], [1.873, 4.199, 5.139], [10.567, 8.495, 3.03], [4.003, 6.495, 0.331], [7.476, 9.414, 4.835], [5.096, 9.067, 3.319], [7.572, 6.571, 5.652], [9.969, 1.066, 0.214], [2.068, 0.716, 5.968], [7.584, 2.853, 1.727], [8.02, 1.327, 4.054], [8.767, 2.826, 9.55], [7.48, 0.874, 6.898], [5.337, 10.958, 8.497], [2.173, 4.325, 10.982], [6.08, 7.976, 9.806], [11.152, 5.109, 8.98], [2.177, 3.873, 8.023], [8.726, 10.605, 2.053], [10.109, 3.331, 3.915], [2.699, 2.594, 3.394], [0.422, 2.725, 1.62], [1.755, 9.597, 7.0], [3.535, 8.836, 8.385], [5.165, 8.67, 6.146], [1.351, 9.072, 4.593], [5.129, 1.093, 2.918], [10.217, 6.138, 6.179], [5.085, 3.96, 2.495], [1.684, 7.672, 10.217], [5.794, 0.614, 11.071], [5.793, 6.736, 2.619], [2.284, 7.946, 1.926], [7.671, 9.178, 7.716], [11.111, 5.832, 3.669], [7.219, 4.328, 4.041], [11.09, 10.376, 10.039], [8.328, 3.877, 6.155]], "Y": [[9.183, 4.348, 8.089], [9.464, 1.845, 5.748], [9.603, 1.564, 2.319], [1.012, 0.615, 11.208], [7.016, 2.869, 10.856], [9.618, 0.767, 9.21], [3.412, 3.231, 1.195], [0.03, 3.726, 10.883]], "Zr": [[3.71, 4.503, 4.181], [3.416, 10.803, 7.351], [9.598, 10.013, 0.291], [9.245, 9.916, 3.846], [4.413, 11.147, 1.473], [9.099, 7.84, 7.25], [6.498, 2.43, 3.517], [1.17, 1.936, 7.678], [1.382, 9.59, 2.686], [0.906, 4.955, 7.009], [3.649, 7.271, 6.742], [6.592, 10.303, 6.449], [1.241, 9.31, 8.958], [0.869, 3.859, 3.342], [0.293, 7.399, 5.011], [10.714, 6.908, 9.864], [6.34, 4.803, 6.006], [6.868, 5.115, 2.035], [5.592, 1.936, 6.903], [10.06, 6.881, 1.87], [4.029, 7.562, 9.861], [6.323, 10.067, 10.061], [1.974, 6.087, 0.778], [4.117, 4.052, 8.767], [7.64, 6.872, 10.444], [6.067, 7.737, 4.526], [0.344, 10.632, 5.85], [4.083, 1.044, 9.881], [9.158, 5.103, 4.556], [4.371, 8.0, 1.81], [3.501, 0.941, 4.337]]}}, "run_times": ["melt and quench on the learned potential PET-MAD-S 1.6 (with VASP's single points, to correct its pressure), 6 runs (97 to 102 atoms): 5,136 to 12,923 s each on 4 vCPUs (AMD EPYC, Intel Xeon).", "r²SCAN+rVV10 relaxation in VASP, 6 runs (97 to 102 atoms): 313 to 705 s each on 16 vCPUs (AMD EPYC).", "r²SCAN response to a field in VASP, 4 runs (97 to 102 atoms): 1,271 to 3,689 s each on 16 vCPUs (AMD EPYC, Intel Xeon).", "r²SCAN+rVV10 force constants in VASP, 4 runs (97 to 102 atoms): 554 to 747 s each on 16 vCPUs (AMD EPYC).", "r²SCAN+rVV10 elastic constants in VASP, 5 runs (99 to 102 atoms): 642 to 1,251 s each on 16 vCPUs (AMD EPYC, Intel Xeon).", "HSE06 levels in VASP, 4 runs (97 to 102 atoms): 213 to 367 s each on 16 vCPUs (AMD EPYC, Intel Xeon).", "r²SCAN optical spectrum in VASP, 4 runs (97 to 102 atoms): 640 to 1,468 s each on 16 vCPUs (AMD EPYC, Intel Xeon).", "r²SCAN+rVV10 elastic constants in VASP, with no result: 1,060 s on 16 vCPUs (AMD EPYC)."]}